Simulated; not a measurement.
{"material": "amorphous SiO₂/largely crystalline HfO₂ with an oxide layer of 50% Be and 50% Cs", "family": "dipole layers between amorphous silica and largely crystalline hafnia", "design": {"dopant": "Cs", "codopant": "Be", "share": 50}, "added_cations_1e14_per_cm2": {"Be": 3.63, "Cs": 3.63}, "method": "Learned potentials made this structure. NEP89 quenched the two films, and PET-MAD relaxed them, and then, with every mass set to 25 u, melted the middle of the stack at 5000 K, held it at 3200 K for 4.5 ps, cooled it to 1400 K in 9 ps and then to 100 K, and relaxed it. r²SCAN at 500 eV (PAW, Γ point, dipole correction) then relaxed it for up to 12 steps, towards 0.12 eV/Å. Atoms tagged 0 stayed where the potentials put them, and those tagged 2 moved as one body. The undoped stacks' and crystalline oxides' values were calculated beforehand in the DFT code, with the same PAW files. A threshold shift is the vacuum step of a blank, which is the same stack with a layer of HfO₂, less this stack's.", "check_against_measurements": "This method missed its check: for six elements, differences between mean shifts were 0.32 V off, where 0.25 was allowed and predicting no change gives 0.44. That supports a large change's direction, and not its size. The other quantities are unchecked. No measured shift was compared for Be. No measured shift was compared for Cs.", "limits": "There is no silicon channel, gate metal or fixed charge, and the layer was put at the interface by hand. The potentials have no explicit long-range electrostatics. PET-MAD's energies favour large dipoles more than r²SCAN's do, so it probably exaggerates differences between layers. The slab's free faces can set its gap. The melt's height is fixed by an assumed volume for each oxide, which the added thickness mostly repeats.", "note": "This is one small glass. Its step scatters from glass to glass by 0.6 to 1.2 V, depending on the layer, so only the mean of many is a prediction. A state's shares are as the DFT code divides it among the atoms, and another division would give other shares.", "zero_of_the_shifts": "The blank only adds HfO₂ to HfO₂, which should shift nothing, yet its vacuum step lies 0.26 ± 0.05 V from that of the stack with no layer, for an unknown cause. So the zero of these shifts is unsure by about that much, and those from the blank were mostly more negative than the measured ones.", "threshold_shift_of_all_cells_V": {"mean": -1.373, "standard_error": 0.101, "cells": 124, "mean_from_the_stack_with_no_layer": -1.105}, "r2SCAN": {"vacuum_step_hafnia_less_silica_eV": -0.343, "slab_gap_eV": 4.0, "highest_filled_state_shares": {"O": 0.95, "Si": 0.0, "Hf": 0.05, "Cs": 0.0, "Be": 0.0}, "lowest_empty_state_shares": {"O": 0.48, "Si": 0.03, "Hf": 0.42, "Cs": 0.04, "Be": 0.02}, "threshold_shift_V": -1.347, "largest_force_left_eV_per_angstrom": 0.076, "dopants": {"Be": {"effective_coordination_number": 2.97, "oxygen_bond_angstrom": 1.53, "share_of_its_oxygens_on_Si": 0.7, "share_of_its_oxygens_on_Hf": 0.3}, "Cs": {"effective_coordination_number": 7.2, "oxygen_bond_angstrom": 3.184, "share_of_its_oxygens_on_Si": 0.8, "share_of_its_oxygens_on_Hf": 0.32}}, "Si_O_Si_bridges": 42, "oxygens_on_one_Si": 12, "O_O_bonds": 0}, "structure_from_the_learned_potentials": {"cell_angstrom": [10.5, 10.5, 29.0], "elements": "O O O O O O O O O Si O O Si Si O Si Si Si O O O O O O O Si O O O O O Si O O O O O O O O O O Si Si Si O Si O O O Si O O O Si Si O O Si Si Si O Si O Si Si O O Si O Si Si O Hf O O O O O O O Hf Hf O O O Hf Hf O Hf O O O Hf Hf O Hf O O O Hf O O O O O O Hf O O O O Hf O O Hf O Hf Hf O O O O Hf O Hf O O O O O Hf O Hf Hf O Hf Hf O Hf O Hf O O O Cs Cs Be Be O Be Cs O Cs Be O O O", "tags": "10010001001010111010110111011000110111100011001000000010111011111011000022212112122111212112221111111212121121222111112212211211122222122122212211111111111111", "positions_angstrom": [[2.928, 2.112, 10.698], [7.977, 2.748, 6.958], [0.426, 9.484, 7.54], [1.096, 5.476, 12.539], [2.584, 2.646, 5.83], [4.185, 0.449, 6.292], [9.515, 9.741, 5.354], [1.827, 5.794, 10.104], [2.039, 4.202, 7.857], [7.746, 1.691, 8.154], [7.783, 8.283, 11.638], [6.371, 1.012, 7.697], [3.41, 1.753, 9.148], [0.568, 9.525, 5.914], [1.024, 0.856, 15.162], [5.078, 4.334, 9.337], [2.303, 6.184, 11.666], [9.56, 9.828, 8.328], [6.816, 9.953, 9.888], [1.297, 8.131, 5.416], [8.573, 6.167, 10.195], [4.386, 2.96, 8.622], [8.597, 4.931, 5.717], [5.313, 9.359, 16.068], [7.522, 2.132, 9.717], [3.94, 1.405, 11.89], [0.085, 3.268, 6.329], [6.987, 5.718, 12.248], [4.761, 8.65, 10.835], [8.351, 9.051, 7.573], [9.152, 0.88, 8.158], [5.559, 10.349, 6.95], [3.827, 2.138, 13.289], [7.657, 3.007, 12.205], [2.138, 6.81, 7.592], [4.261, 0.465, 9.599], [9.445, 9.48, 9.923], [5.593, 1.316, 11.589], [3.625, 5.611, 12.262], [9.245, 4.48, 8.3], [2.243, 1.184, 7.983], [7.773, 6.522, 7.668], [8.098, 6.667, 11.693], [3.748, 8.823, 12.108], [9.147, 3.828, 6.792], [1.614, 5.299, 5.534], [1.57, 10.206, 16.059], [8.038, 7.598, 5.331], [1.598, 0.23, 5.581], [6.657, 4.666, 8.927], [1.607, 3.85, 6.338], [4.051, 5.562, 8.85], [10.165, 6.702, 6.697], [6.602, 9.758, 5.81], [7.136, 1.805, 11.301], [1.216, 6.734, 6.257], [3.281, 10.388, 12.043], [4.448, 8.619, 13.544], [5.238, 9.697, 9.708], [2.69, 1.112, 6.414], [4.211, 8.546, 15.176], [2.45, 7.842, 11.818], [8.063, 9.625, 10.821], [9.383, 6.695, 12.645], [10.478, 6.018, 13.604], [8.066, 5.465, 8.848], [5.113, 4.023, 10.886], [8.136, 0.488, 11.734], [8.619, 6.443, 6.295], [5.19, 9.317, 8.182], [2.451, 5.576, 8.605], [8.099, 9.102, 5.961], [5.589, 4.108, 21.852], [4.12, 7.608, 23.239], [2.824, 2.361, 23.614], [10.134, 6.483, 16.628], [5.266, 9.358, 23.665], [7.335, 5.801, 19.909], [9.574, 4.69, 18.253], [8.119, 4.109, 21.662], [7.564, 3.512, 17.436], [6.706, 5.858, 22.143], [1.455, 2.361, 22.139], [6.639, 0.69, 17.93], [4.18, 5.723, 19.877], [1.829, 0.089, 17.682], [1.456, 9.36, 22.137], [0.452, 9.03, 18.471], [0.017, 2.358, 23.666], [2.818, 0.701, 19.455], [4.337, 6.963, 15.545], [2.825, 9.363, 23.612], [2.823, 5.864, 23.613], [4.119, 0.608, 23.242], [8.193, 3.848, 19.489], [1.899, 2.406, 20.046], [3.219, 4.029, 19.414], [7.055, 7.755, 17.787], [9.982, 7.365, 19.201], [9.166, 9.812, 18.769], [8.055, 7.627, 19.511], [2.869, 7.61, 21.654], [1.596, 9.473, 20.039], [5.264, 5.857, 23.664], [9.834, 4.814, 14.515], [8.074, 5.861, 23.618], [4.091, 2.166, 18.703], [5.724, 2.605, 17.424], [0.339, 4.11, 21.852], [6.891, 9.32, 19.986], [0.34, 7.61, 21.852], [0.018, 9.36, 23.665], [9.37, 7.609, 23.244], [0.347, 9.057, 16.354], [2.056, 4.442, 17.9], [8.826, 4.949, 16.3], [7.228, 5.854, 15.883], [7.996, 0.746, 19.537], [4.118, 4.107, 23.242], [8.12, 0.61, 21.66], [9.295, 2.196, 19.527], [8.076, 2.362, 23.619], [8.121, 7.608, 21.66], [5.699, 9.316, 18.078], [0.656, 7.226, 14.403], [6.707, 2.36, 22.144], [4.164, 9.662, 19.36], [6.747, 2.455, 19.965], [4.626, 7.56, 18.128], [2.869, 0.61, 21.656], [5.591, 0.61, 21.852], [9.372, 0.608, 23.243], [0.341, 0.61, 21.848], [1.455, 5.861, 22.139], [3.27, 7.429, 19.59], [5.266, 2.359, 23.669], [6.707, 9.359, 22.142], [5.559, 6.245, 16.923], [5.593, 7.609, 21.851], [9.369, 4.109, 23.246], [8.075, 9.362, 23.617], [0.723, 5.833, 18.332], [2.867, 4.11, 21.658], [0.017, 5.86, 23.667], [5.39, 2.312, 15.56], [7.962, 0.421, 15.148], [2.177, 3.597, 15.136], [4.716, 4.606, 12.245], [0.265, 7.599, 15.787], [2.779, 9.282, 15.463], [5.002, 2.771, 14.123], [10.477, 3.233, 10.81], [5.532, 4.034, 13.457], [0.433, 9.784, 12.803], [6.831, 4.246, 12.662], [1.881, 7.531, 18.08], [1.672, 5.856, 20.09], [4.912, 4.478, 17.59]]}, "structure_after_r2SCAN": {"cell_angstrom": [10.5, 10.5, 29.0], "elements": "O O O O O O O O O Si O O Si Si O Si Si Si O O O O O O O Si O O O O O Si O O O O O O O O O O Si Si Si O Si O O O Si O O O Si Si O O Si Si Si O Si O Si Si O O Si O Si Si O Hf O O O O O O O Hf Hf O O O Hf Hf O Hf O O O Hf Hf O Hf O O O Hf O O O O O O Hf O O O O Hf O O Hf O Hf Hf O O O O Hf O Hf O O O O O Hf O Hf Hf O Hf Hf O Hf O Hf O O O Cs Cs Be Be O Be Cs O Cs Be O O O", "tags": "10010001001010111010110111011000110111100011001000000010111011111011000022212112122111212112221111111212121121222111112212211211122222122122212211111111111111", "positions_angstrom": [[2.918, 2.187, 10.646], [7.977, 2.748, 6.958], [0.426, 9.484, 7.54], [1.16, 5.631, 12.579], [2.584, 2.646, 5.83], [4.185, 0.449, 6.292], [9.515, 9.741, 5.354], [1.82, 5.836, 10.094], [2.039, 4.202, 7.857], [7.746, 1.691, 8.154], [7.671, 8.305, 11.563], [6.371, 1.012, 7.697], [3.406, 1.793, 9.119], [0.568, 9.525, 5.914], [0.992, 1.229, 14.935], [5.08, 4.34, 9.317], [2.326, 6.299, 11.63], [9.56, 9.828, 8.328], [6.817, 10.021, 9.842], [1.297, 8.131, 5.416], [8.586, 6.191, 10.171], [4.398, 2.981, 8.583], [8.597, 4.931, 5.717], [5.152, 9.747, 15.984], [7.518, 2.164, 9.709], [3.924, 1.511, 11.86], [0.085, 3.268, 6.329], [7.181, 5.732, 12.329], [4.758, 8.737, 10.834], [8.351, 9.051, 7.573], [9.152, 0.88, 8.158], [5.559, 10.349, 6.95], [3.784, 2.287, 13.23], [7.646, 3.014, 12.218], [2.138, 6.81, 7.592], [4.269, 0.517, 9.551], [9.431, 9.485, 9.921], [5.573, 1.354, 11.57], [3.688, 5.746, 12.154], [9.245, 4.48, 8.3], [2.243, 1.184, 7.983], [7.773, 6.522, 7.668], [8.165, 6.744, 11.664], [3.714, 8.945, 12.071], [9.147, 3.828, 6.792], [1.614, 5.299, 5.534], [1.469, 10.597, 15.893], [8.038, 7.598, 5.331], [1.598, 0.23, 5.581], [6.657, 4.666, 8.927], [1.607, 3.85, 6.338], [4.051, 5.562, 8.85], [10.165, 6.702, 6.697], [6.602, 9.758, 5.81], [7.12, 1.834, 11.288], [1.216, 6.734, 6.257], [3.244, 10.506, 11.983], [4.394, 8.796, 13.516], [5.239, 9.754, 9.692], [2.69, 1.112, 6.414], [4.084, 8.859, 15.135], [2.432, 7.955, 11.758], [8.034, 9.654, 10.797], [9.526, 6.976, 12.479], [10.518, 6.293, 13.553], [8.066, 5.465, 8.848], [5.126, 4.038, 10.867], [8.105, 0.509, 11.716], [8.619, 6.443, 6.295], [5.19, 9.317, 8.182], [2.451, 5.576, 8.605], [8.099, 9.102, 5.961], [5.41, 4.61, 21.716], [3.941, 8.111, 23.104], [2.645, 2.864, 23.478], [10.0, 6.928, 16.489], [5.087, 9.86, 23.529], [7.177, 6.307, 19.74], [9.446, 5.156, 18.148], [7.94, 4.612, 21.526], [7.429, 3.981, 17.32], [6.527, 6.36, 22.007], [1.276, 2.863, 22.004], [6.532, 1.132, 17.808], [3.992, 6.222, 19.797], [1.693, 0.533, 17.5], [1.277, 9.862, 22.001], [0.293, 9.488, 18.302], [-0.162, 2.86, 23.53], [2.62, 1.181, 19.322], [4.206, 7.3, 15.586], [2.646, 9.865, 23.476], [2.644, 6.366, 23.477], [3.94, 1.11, 23.106], [8.045, 4.344, 19.361], [1.733, 2.901, 19.903], [3.098, 4.505, 19.293], [6.926, 8.271, 17.677], [9.836, 7.837, 19.037], [9.02, 10.277, 18.656], [7.927, 8.137, 19.386], [2.69, 8.112, 21.519], [1.39, 9.965, 19.889], [5.085, 6.36, 23.529], [9.762, 5.154, 14.449], [7.895, 6.363, 23.483], [3.939, 2.594, 18.618], [5.6, 3.017, 17.412], [0.16, 4.613, 21.717], [6.724, 9.821, 19.864], [0.161, 8.113, 21.716], [-0.161, 9.862, 23.529], [9.191, 8.112, 23.109], [0.213, 9.48, 16.168], [1.954, 4.921, 17.762], [8.691, 5.378, 16.202], [7.113, 6.335, 15.845], [7.869, 1.226, 19.42], [3.939, 4.61, 23.107], [7.941, 1.112, 21.524], [9.14, 2.692, 19.43], [7.897, 2.864, 23.484], [7.942, 8.111, 21.525], [5.535, 9.794, 18.001], [0.693, 7.519, 14.328], [6.528, 2.862, 22.009], [3.971, 10.142, 19.242], [6.582, 2.945, 19.793], [4.531, 8.019, 18.099], [2.69, 1.112, 21.52], [5.412, 1.112, 21.717], [9.193, 1.111, 23.108], [0.162, 1.112, 21.713], [1.276, 6.364, 22.003], [3.094, 7.923, 19.475], [5.087, 2.861, 23.534], [6.528, 9.862, 22.006], [5.47, 6.666, 16.958], [5.414, 8.111, 21.716], [9.19, 4.611, 23.11], [7.896, 9.864, 23.482], [0.6, 6.291, 18.188], [2.688, 4.612, 21.522], [-0.162, 6.362, 23.531], [5.18, 2.638, 15.583], [7.76, 0.541, 15.046], [2.156, 3.882, 15.115], [4.734, 4.691, 12.189], [0.201, 7.994, 15.658], [2.648, 9.609, 15.329], [4.9, 2.959, 14.109], [10.484, 3.331, 11.0], [5.534, 4.147, 13.411], [0.418, 10.01, 12.702], [6.87, 4.283, 12.677], [1.743, 8.004, 17.928], [1.486, 6.354, 19.956], [4.81, 4.903, 17.631]]}, "run_times": ["melt and quench of 2 cells with the learned potential PET-MAD, 64 runs (158 atoms): 2,095 to 4,221 s each on 4 vCPUs (AMD EPYC, Intel Xeon).", "r²SCAN relaxation, 125 runs (158 atoms): 93 to 1,151 s each on 16 vCPUs (AMD EPYC, Intel Xeon).", "HSE06 single point, 4 runs (158 atoms): 336 to 896 s each on 16 vCPUs (AMD EPYC, Intel Xeon)."]}